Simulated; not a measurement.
{"formula": "Mg2MnTaO6", "space_group": "P1", "property": "lattice thermal conductivity", "of": {"temperature_K": 300}, "method": {"name": "the phonons' Boltzmann equation with three-phonon, four-phonon and isotope scattering but none by spins, and wave-like tunnelling between branches, on forces from r²SCAN+U", "program": "The DFT code, phono3py 4.13 and FourPhonon 1.3, with our own scripts for the force constants", "known_error": "In our test of r²SCAN near 300 K on 44 crystals that are bonded in three dimensions, it lay typically 13% above single crystals' measured values and 50% above polycrystals', and one in ten was off by a factor of 2. None of those was a metal or a magnet, or held hydrogen."}, "notes": ["The crystal is taken as perfectly ordered, and any mixing of its elements on one kind of site, as in a solid solution, would usually lower the conductivity, and greatly if their masses differ widely.", "The conductivity is a mean over directions, for the perfect lattice as it is at 0 K, whether or not that survives to this temperature.", "The force constants were fitted to the forces in 296 randomly displaced supercells, with Born charges found by perturbation theory with PBEsol+U, on the crystal as relaxed in that, with a U of 3.9 eV on Mn.", "The forces are those of the ferromagnetic state that was calculated, at 0 K. Heat that the spins carry is left out, and so is their scattering of phonons. That scattering would lower the lattice's part, above all where the spins are disordered. In our test at 300 K, MnF₂, MnO and MnTe, and NiO and Fe₂O₃ with a U, came out at 0.7 to 1.4 times their measured conductivities, but Cr₂O₃ at 3.4 times.", "The strongest bonds set the cubic forces' share, which says little of a loosely held atom.", "The carriers' medians are weighted by the heat that each mode carries, and that of the free path needn't be the product of the other two. These medians follow whichever modes still carry the heat, so more scattering can raise them.", "Branches are counted from the lowest at each wavevector.", "The phonons' mesh has 891 wavevectors, and a listed mode's share of the heat is that of all its equivalent wavevectors together. The modes nearest Γ also stand for the longer waves that the mesh misses, so their shares, and those of the lowest frequencies, depend on the mesh.", "Tunnelling between branches is in the conductivity, and is left out of the shares of the heat and of the medians.", "An element's sites are numbered in the order in which the structure lists them.", "The heat capacity and the diffusivity too are the vibrations' alone.", "Wavevectors q are in the reciprocal axes of the conventional cell.", "The values leave out spin–orbit coupling.", "The remaining notes are on the crystal's structure and ground state.", "In our tests on oxides, the gap in r²SCAN with a U missed measured ones by 0.5 eV on average, and was about as often too wide as too narrow.", "r²SCAN+U can choose the wrong magnetic order, or give one to a crystal that really has none."], "caution": "The crystal's structure or ground state is in some doubt; see the notes after the results.", "structure": {"cell": {"a": 5.047, "b": 5.168, "c": 5.405, "alpha": 62.71, "beta": 89.7, "gamma": 61.67}, "sites": [["Mg", "1a", 0, 0, 0], ["Mg", "1a", 0.4957, 0.9979, 0.507], ["Mn", "1a", 0.2809, 0.429, 0.8741], ["Ta", "1a", 0.7842, 0.4231, 0.3769], ["O", "1a", 0.073, 0.2521, 0.1678], ["O", "1a", 0.1808, 0.2471, 0.6768], ["O", "1a", 0.4099, 0.5234, 0.1594], ["O", "1a", 0.5608, 0.526, 0.669], ["O", "1a", 0.7065, 0.8772, 0.2028], ["O", "1a", 0.8854, 0.9477, 0.6644]], "relaxed_in": "r²SCAN+U (U = 1.7 eV on Mn)", "starting_structure": "a calculated one from the Alexandria database"}, "values": {"conductivity_W_per_m_K": 7.2, "conductivity_by_axis_W_per_m_K": {"a": 7.5, "b": 7.2, "c": 8.3}, "principal_conductivities_W_per_m_K": [5.7, 7.7, 8.3], "isotopically_pure_conductivity_W_per_m_K": 7.2, "conductivity_in_100_nm_grains_W_per_m_K": 4.4, "conductivity_by_axis_within_one_100_nm_grain_W_per_m_K": {"a": 4.7, "b": 4.5, "c": 4.8}, "frequency_below_which_heat_is_carried_in_100_nm_grains_cm-1": {"50%": 88, "90%": 296}, "percent_of_heat_by_the_lowest_three_branches_in_100_nm_grains": 80, "lattice_thermal_diffusivity_mm2_per_s": 2.5, "isochoric_heat_capacity_MJ_per_m3_K": 2.93, "heat_carriers": {"median_free_path_nm": 53, "median_speed_km_per_s": 3.7, "median_lifetime_ps": 13, "percent_of_heat_capacity_that_carries_half_the_heat": 0.48}, "frequency_below_which_heat_is_carried_cm-1": {"50%": 66, "90%": 199}, "percent_of_heat_by_frequency_cm-1": {"0 to 50": 28, "50 to 100": 47, "100 to 150": 13, "150 to 200": 2, "200 to 250": 2, "250 to 300": 2, "300 to 350": 2, "over 350": 4}, "percent_of_heat_by_branch": {"1": 24, "2": 36, "3": 29, "4": 1, "5": 1, "6": 1, "7 to 30": 9}, "modes_that_carry_the_most_heat": [{"branch": 3, "at": "q = (0, 0, 1/9)", "equivalent_wavevectors": 2, "frequency_cm-1": 56, "speed_km_per_s": 6.8, "lifetime_ps": 44, "percent_of_heat": 4.7}, {"branch": 2, "at": "q = (1/11, 1/9, 1/9)", "equivalent_wavevectors": 2, "frequency_cm-1": 40, "speed_km_per_s": 4.2, "lifetime_ps": 76, "percent_of_heat": 3.0}, {"branch": 3, "at": "q = (1/11, 1/9, 0)", "equivalent_wavevectors": 2, "frequency_cm-1": 60, "speed_km_per_s": 7.0, "lifetime_ps": 26, "percent_of_heat": 3.0}, {"branch": 3, "at": "q = (1/11, 0, 0)", "equivalent_wavevectors": 2, "frequency_cm-1": 49, "speed_km_per_s": 6.8, "lifetime_ps": 28, "percent_of_heat": 2.7}, {"branch": 3, "at": "q = (0, 1/9, 1/9)", "equivalent_wavevectors": 2, "frequency_cm-1": 62, "speed_km_per_s": 6.8, "lifetime_ps": 21, "percent_of_heat": 2.2}, {"branch": 2, "at": "q = (1/11, 0, −1/9)", "equivalent_wavevectors": 2, "frequency_cm-1": 38, "speed_km_per_s": 3.9, "lifetime_ps": 59, "percent_of_heat": 2.0}, {"branch": 1, "at": "q = (1/11, 0, −1/9)", "equivalent_wavevectors": 2, "frequency_cm-1": 35, "speed_km_per_s": 3.8, "lifetime_ps": 61, "percent_of_heat": 2.0}, {"branch": 1, "at": "q = (1/11, 1/9, 1/9)", "equivalent_wavevectors": 2, "frequency_cm-1": 35, "speed_km_per_s": 3.7, "lifetime_ps": 61, "percent_of_heat": 1.8}], "heat_capacity_weighted_anharmonic_linewidth_percent_of_frequency": 1.7, "cubic_forces_at_classical_thermal_displacements_percent_of_harmonic": 15, "four_phonon_percent_of_heat_carrying_phonons_scattering": 5, "tunnelling_percent_of_conductivity": 5}, "ground_state": {"method": "r²SCAN+U", "program": "dft", "energy_above_hull_meV_per_atom": 44, "magnetic_order": "ferromagnetic", "kind_of_order_is_decided_in_this_method": false}, "notes_on_the_results": {"notes": ["The direction of the lowest principal value lies 18° from the normal to a and c.", "The conductivity would be 5% higher without four-phonon scattering, and unchanged in the relaxation-time approximation.", "Our own correction for the longest sound waves, which phono3py's mesh samples poorly, gives 17% of the conductivity.", "The grains' walls are taken to scatter every phonon. The conductivity in grains includes 0.37 W/(m K) of tunnelling, which was calculated again with the walls' scattering added to the modes' widths. The values by axis within one grain include tunnelling.", "Tunnelling isn't calculated again for the mean values without four-phonon scattering and with one isotope of each element, but is held at 0.36 W/(m K).", "By the fitted force constants, the lowest optical mode at Γ is 162 cm⁻¹, with 39% of its kinetic energy on Mg (26% on Mg2 and 13% on Mg1), 26% on O (16% on O4), 22% on Ta and 13% on Mn; and the lowest mode of the waves that double the cell, at q = (1/2, 1/2, 1/2), is 96 cm⁻¹, with 74% of its kinetic energy on Ta, 14% on O and 12% on Mg. A mode can be low because its atoms are heavy, so these shares needn't show which atom is held most loosely.", "A separate calculation of its harmonic spectrum, by frozen waves, found no imaginary mode at its own wavevectors.", "The remaining notes are on the crystal's structure and ground state.", "The magnetic order is undecided, since the lowest states are too close to rank with confidence.", "The gap depends on the order: in r²SCAN+U and on the same k-points, another state, with opposed spins and no net moment, has a gap that is 0.42 eV wider."]}, "run_times": {"this_property": ["Drawing of randomly displaced supercells: 3 s on 4 vCPUs (AMD EPYC).", "r²SCAN+U single point, 300 runs (spin-polarised): from 9 s (30 atoms, 24 k-points) to 43 s (50 atoms, 16 k-points) on 16 vCPUs, summing to 92 min.", "PBEsol+U single point, 4 runs (10 atoms, spin-polarised): from 7 s (48 k-points, light settings) to 15 s (100 k-points) on 4 vCPUs (AMD EPYC), summing to 44 s.", "PBEsol+U single point (10 atoms, 392 k-points, spin-polarised): 14 s on 16 vCPUs (AMD EPYC).", "PBEsol+U search for the lowest filling of the orbitals, 2 runs (10 atoms, 3×3×3 k-mesh, spin-polarised, light settings): 6 to 8 s each on 4 vCPUs (AMD EPYC).", "PBEsol+U relaxation (10 atoms, 100 k-points, spin-polarised, 7 steps): 16 s on 16 vCPUs (AMD EPYC).", "PBEsol+U single point with band energies, 2 runs (10 atoms, 392 k-points, spin-polarised): 24 s (bands at 14 k-points) and 28 s (bands at 264 k-points) on 16 vCPUs (AMD EPYC).", "PBEsol+U DFPT permittivity and Born charges with their ground state (10 atoms, 6×6×6 k-mesh, further k-points of its own for the field's response, spin-polarised): 49 s on 16 vCPUs (AMD EPYC).", "phono3py and FourPhonon, phonon Boltzmann transport with three-phonon scattering and randomly sampled four-phonon processes, after a fit of force constants to given forces (10 atoms, 891 three-phonon q-points): 20 min on 16 vCPUs (AMD EPYC).", "Together these used 31 vCPU-hours."]}}